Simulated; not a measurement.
{"formula": "BaNiZr2N4", "space_group": "Cmcm", "property": "band gap", "method": {"name": "HSE06, without phonons or spin–orbit coupling", "program": "dft", "known_error": "In our tests HSE06 left no gap in two magnets that are measured to have one of about 1 eV or more."}, "notes": ["The calculation keeps the crystal's symmetry, so it could miss a gap that needs orbitals or charges to order, or atoms to pair.", "The remaining notes are on the crystal's structure and ground state.", "r²SCAN can give a metal moments that are too large, or that the real one lacks, and can choose the wrong order."], "caution": "The crystal's structure or ground state is in some doubt; see the notes after the results.", "structure": {"cell": {"a": 3.353, "b": 11.36, "c": 11.431}, "sites": [["Ba", "4c", 0, 0.0975, 0.25], ["Ni", "4c", 0, 0.8279, 0.25], ["Zr", "8f", 0, 0.3639, 0.0515], ["N", "4a", 0, 0, 0], ["N", "4c", 0, 0.4093, 0.25], ["N", "8f", 0, 0.2551, 0.602]], "relaxed_in": "r²SCAN", "starting_structure": "a calculated one from the Alexandria database"}, "values": {"band_gap_eV": 0.0}, "ground_state": {"method": "r²SCAN", "program": "dft", "energy_above_hull_meV_per_atom": 37, "band_gap_eV": 0.0, "magnetic_order": "antiferromagnetic"}, "notes_on_the_results": {"notes": ["The remaining notes are on the crystal's structure and ground state.", "Without a U, r²SCAN may turn an insulating nitride with moments into a metal: in our tests HSE06 opened a gap of over 0.3 eV in 12 of 40 such metals."]}, "run_times": {"this_property": ["HSE06 single point with band energies, 2 runs (16 atoms, 96 k-points, bands at 5 k-points, spin-polarised): 74 s to 3.4 min each on 16 vCPUs.", "PBEsol+U single point, 4 runs (16 atoms, 12 k-points, spin-polarised): 13 to 20 s each on 4 vCPUs (Intel Xeon), summing to 65 s.", "PBEsol+U search for the lowest filling of the orbitals (16 atoms, 12 k-points, spin-polarised, light settings): 21 s on 4 vCPUs (Intel Xeon).", "Together these used 80 vCPU-minutes."]}}